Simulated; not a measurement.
{"formula": "Sr2GaTaO6", "space_group": "I4/m", "property": "dielectric response", "method": {"name": "r²SCAN perturbation theory, at 0 K", "program": "dft", "known_error": "In our tests against measurements, in r²SCAN, electronic permittivities under 5, in transition metals' compounds, were typically 10% off (4 crystals), and static ones from 20 to 40 were 16% off (20, mostly measured at room temperature)."}, "notes": ["The indices and the reflectance, at normal incidence, hold well below the gap and above the vibrations, and the polarisability is by Clausius and Mossotti's relation. A single permittivity is a mean over directions, and the single index and the reflectance follow from the mean electronic permittivity. The principal indices are listed lowest first, and the birefringence is their spread.", "Tensors have x along a and y in the plane of a and b, and a Born tensor is that of the atom at its site's listed position, with a row for each direction of the field. An element's sites are numbered in the structure's order.", "The listed frequencies are harmonic, at Γ and transverse, with each degenerate set given once. Stability away from Γ wasn't calculated.", "The values leave out spin–orbit coupling.", "The remaining notes are on the crystal's structure and ground state.", "In a wide-gap oxide of Ti, V, Nb, Ta, Mo or W, the gap in r²SCAN is typically 0 to 15% below the measured edge of absorption, by our tests.", "With spin–orbit coupling a gap in r²SCAN is usually too narrow, so it needn't be nearer the real one than the gap without."], "caution": "Some of these results are doubtful; see the notes after them.", "structure": {"cell": {"a": 5.561, "c": 7.927}, "sites": [["Sr", "4d", 0, 0.5, 0.25], ["Ga", "2a", 0, 0, 0], ["Ta", "2b", 0, 0, 0.5], ["O", "4e", 0, 0, 0.2502], ["O", "8h", 0.2222, 0.2777, 0]], "relaxed_in": "r²SCAN", "starting_structure": "a measured one from the Crystallography Open Database"}, "values": {"static_permittivity": 26.4, "electronic_permittivity": 4.17, "ionic_permittivity": 22.3, "refractive_index": 2.04, "principal_refractive_indices": [2.039, 2.039, 2.048], "birefringence": 0.009, "reflectance_below_the_gap": 0.117, "electronic_polarisability_Å3_per_formula_unit": 15.0, "static_permittivity_tensor": [[27.2, 0, 0], [0, 27.2, 0], [0, 0, 25.0]], "electronic_permittivity_tensor": [[4.16, 0, 0], [0, 4.16, 0], [0, 0, 4.2]], "born_charges_e": [{"site": "Sr", "mean": 2.54, "tensor": [[2.51, -0.04, 0], [0.04, 2.51, 0], [0, 0, 2.6]]}, {"site": "Ga", "mean": 4.13, "tensor": [[4.13, 0.19, 0], [-0.19, 4.13, 0], [0, 0, 4.14]]}, {"site": "Ta", "mean": 6.35, "tensor": [[6.35, -0.1, 0], [0.1, 6.35, 0], [0, 0, 6.35]]}, {"site": "O1", "mean": -2.59, "tensor": [[-1.87, -0.03, 0], [0.03, -1.87, 0], [0, 0, -4.04]]}, {"site": "O2", "mean": -2.59, "tensor": [[-3.13, -1.05, 0], [-1.08, -2.75, 0], [0, 0, -1.9]]}], "infrared_active_frequencies_cm-1": [135, 149, 241, 249, 267, 281, 287, 616, 618], "permittivity_that_each_adds": [5.54, 1.78, 7.75, 4.45, 0.26, 0.34, 1.04, 0.74, 0.35], "other_optical_frequencies_cm-1": [19, 138, 138, 143, 277, 437, 438, 570, 571, 854], "highest_polar_longitudinal_frequency_cm-1": 754}, "measured": ["Measured on Sr2GaTaO6 (complex perovskite): static permittivity 27 (at microwave frequency).", "Measured on Sr(Ga0.5Ta0.5)O3 (alloy, cubic): static permittivity 26.9.", "Measured on Sr2GaTaO6 (phase not stated): static permittivity 27 (ceramic, microwave frequency)."], "ground_state": {"method": "r²SCAN", "program": "dft", "energy_above_hull_meV_per_atom": 0, "magnetic_order": "none"}, "notes_on_the_results": {"notes": ["Of the 22.3 that the ions add to the mean permittivity, 7.75 comes from the vibration at 241 cm⁻¹ (kinetic energy 56% O, 33% Ga and 10% Ta), 5.54 from that at 135 cm⁻¹ (65% Sr, 16% O and 15% Ta) and 4.45 from that at 249 cm⁻¹ (57% O and 39% Ga). The polar vibrations' mean frequency, weighted by what each adds and taken over inverse squares, is 191 cm⁻¹.", "The lowest optical vibration's kinetic energy is 98% O, and the highest one's 100% O.", "The lowest frequency is too near zero to tell whether the crystal would distort, since for such a vibration a real one under 20 cm⁻¹ can't be told from an imaginary one.", "The structure's symmetry forbids piezoelectricity."]}, "run_times": {"this_property": ["r²SCAN DFPT Γ-point phonons, permittivity and Born charges with their ground state (10 atoms, 4×4×4 k-mesh, 4×4×4 k-mesh for the field's response in a reduced basis): 2.0 min on 16 vCPUs (AMD EPYC)."]}}